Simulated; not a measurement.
{"formula": "C11H17NO3S", "space_group": "P-1", "property": "orbital make-up of the electronic states", "method": {"name": "r²SCAN+rVV10, with Löwdin's projections of the states", "program": "our DFT code", "known_error": "In our tests on 61 crystals, our DFT code and VASP agreed within 0.05 eV on a centre and 1 point on a share nine times in ten, but another choice of orbitals often changes a share by 10 to 60% of itself, and typically moves a centre by 0.1 eV, or by 0.3 for an early metal's d and 0.7 for a metal's p."}, "notes": ["Our DFT code projects the states on free atoms' orbitals, made orthogonal by Löwdin's method, and our own script averages over energy, so counts and shares are approximate.", "A shell's centre is the mean energy of the middle 80% of its filled states, over all its element's atoms, and its marks are the means around their 10% and 90% points. Its count includes its share of the bonds, so a formally empty shell has one too.", "What a shell has below the lowest energy that is counted, as in the 2s bands of N, O and F, is left out, so its count can be short.", "Energies are from the valence-band top, and states are counted down to −12 eV. A shell may have gaps between its marks, so its centre is a mean and needn't be a level. Weight in a distant band can pull a mark far out, and the centre too.", "The shares of the highest filled and the lowest empty state are means over any states that are degenerate with them. Those within 0.3 eV can differ, since a flatter band nearby can outweigh that state.", "The rest of the states lies in shells that aren't named, such as most elements' outer s, or in no orbital, as between the atoms.", "The remaining notes are on the crystal's structure and ground state.", "In a crystal of molecules, the gap in r²SCAN+rVV10 was typically 35 to 45% narrower than by G₀W₀ in our tests."], "caution": "The crystal's structure or ground state is in some doubt; see the notes after the results.", "structure": {"cell": {"a": 6.164, "b": 6.72, "c": 14.316, "alpha": 97.74, "beta": 99.24, "gamma": 98.76}, "sites": [["C", "2i", -0.0178, 0.2529, 0.4677], ["C", "2i", 0.0246, 0.9588, 0.6823], ["C", "2i", 0.1141, 0.3554, 0.1016], ["C", "2i", 0.1324, 0.8449, 0.6223], ["C", "2i", 0.1069, 0.7631, 0.8843], ["C", "2i", 0.1994, 0.0284, 0.3458], ["C", "2i", 0.2068, 0.2446, 0.4974], ["C", "2i", 0.3003, 0.3864, 0.1888], ["C", "2i", 0.2992, 0.7567, 0.9641], ["C", "2i", 0.3127, 0.132, 0.4347], ["C", "2i", 0.3345, 0.354, 0.5931], ["H", "2i", -0.0395, 0.0359, 0.9046], ["H", "2i", 0.104, 0.6633, 0.4843], ["H", "2i", 0.0827, 0.5038, 0.0856], ["H", "2i", 0.1641, 0.2767, 0.0386], ["H", "2i", 0.1477, 0.6921, 0.8172], ["H", "2i", 0.2481, 0.4599, 0.2524], ["H", "2i", 0.2833, 0.9398, 0.2985], ["H", "2i", 0.3056, 0.8358, 0.6464], ["H", "2i", 0.2242, 0.4012, 0.6409], ["H", "2i", 0.3479, 0.2422, 0.2041], ["H", "2i", 0.3161, 0.5967, 0.965], ["H", "2i", 0.3831, 0.8632, 0.1031], ["H", "2i", 0.4497, 0.4843, 0.1779], ["H", "2i", 0.455, 0.84, 0.9504], ["H", "2i", 0.4871, 0.1238, 0.4574], ["H", "2i", 0.4384, 0.2581, 0.6286], ["H", "2i", 0.4477, 0.4908, 0.5852], ["O", "2i", 0.1211, 0.2922, 0.8085], ["O", "2i", 0.2515, 0.8457, 0.0529], ["O", "2i", 0.4034, 0.0659, 0.7949], ["N", "2i", 0.0856, 0.9765, 0.8769], ["S", "2i", 0.1731, 0.0899, 0.795]], "relaxed_in": "r²SCAN+rVV10", "starting_structure": "a measured one from the Crystallography Open Database"}, "values": {"filled_shells": {"C 2p": {"electrons_per_atom": 2.9, "centre_eV": -4.16, "lower_mark_eV": -8.4, "upper_mark_eV": -1.0}, "H 1s": {"electrons_per_atom": 0.7, "centre_eV": -4.76, "lower_mark_eV": -9.5, "upper_mark_eV": -1.7}, "O 2p": {"electrons_per_atom": 4.8, "centre_eV": -3.2, "lower_mark_eV": -7.1, "upper_mark_eV": -0.8}, "N 2p": {"electrons_per_atom": 4.0, "centre_eV": -4.24, "lower_mark_eV": -9.4, "upper_mark_eV": -0.1}, "S 3p": {"electrons_per_atom": 1.5, "centre_eV": -6.83, "lower_mark_eV": -9.5, "upper_mark_eV": -3.7}}, "shares_within_0.3_eV_of_the_valence_band_top_percent": {"C 2p": 35, "O 2p": 30, "N 2p": 25, "H 1s": 8, "the rest": 2}, "shares_within_0.3_eV_of_the_conduction_band_bottom_percent": {"C 2p": 82, "H 1s": 4, "S 3p": 3, "O 2p": 2, "N 2p": 2, "the rest": 7}, "shares_of_the_highest_filled_state_percent": {"C 2p": 44, "N 2p": 35, "O 2p": 15, "H 1s": 4, "the rest": 2}, "shares_of_the_lowest_empty_state_percent": {"C 2p": 80, "H 1s": 5, "S 3p": 3, "O 2p": 3, "N 2p": 2, "the rest": 7}}, "ground_state": {"method": "r²SCAN+rVV10", "program": "our DFT code", "energy_above_hull_meV_per_atom": 161, "magnetic_order": "none"}, "notes_on_the_results": {"notes": ["The remaining notes are on the crystal's structure and ground state.", "The crystal's relaxation moved far from the starting structure.", "Its volume ends 7% smaller than in the measured structure from which it began. The calculation leaves out thermal and zero-point expansion."]}, "run_times": {"this_property": ["Our DFT code, r²SCAN+rVV10 single point with density of states (66 atoms, 60 k-points, 360-point k-mesh for the density of states): 1.9 min on 16 vCPUs (AMD EPYC)."]}}